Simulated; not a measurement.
{"formula": "CaYb2SbBr3", "space_group": "P4/mmm", "property": "spin–orbit splittings at the band edges", "method": {"name": "r²SCAN with spin–orbit coupling", "program": "dft", "known_error": "In our tests on 11 semiconductors with no atom heavier than tellurium, r²SCAN's split-off energies were typically 5% under the measured ones (in Carrier and Wei, arXiv:cond-mat/0403409), while its gaps are usually too narrow, and its spin splittings have had only one test against measurement (Sakano et al., arXiv:1205.3005)."}, "notes": ["The bands, and so the gap, were made self-consistent with spin–orbit coupling, with no atom moved.", "The remaining notes are on the crystal's structure and ground state.", "r²SCAN binds trivalent Yb too weakly, by about 0.6 eV for each Yb atom beyond its usual error, and divalent YbCl₂ by 0.4, in our tests against measurement.", "r²SCAN puts ytterbium's filled 4f states too high, so the real gap may be much wider than r²SCAN's."], "structure": {"cell": {"a": 6.017, "c": 6.017}, "sites": [["Ca", "1a", 0, 0, 0], ["Yb", "2e", 0, 0.5, 0.5], ["Sb", "1b", 0, 0, 0.5], ["Br", "1d", 0.5, 0.5, 0.5], ["Br", "2f", 0, 0.5, 0]], "relaxed_in": "r²SCAN+rVV10", "starting_structure": "a calculated one from the Open Quantum Materials Database"}, "values": {"r²SCAN_gap_without_the_coupling_eV": 0.1, "r²SCAN_gap_with_the_coupling_eV": 0.0}, "ground_state": {"method": "r²SCAN+rVV10", "program": "dft", "energy_above_hull_meV_per_atom": 31, "magnetic_order": "none"}, "notes_on_the_results": {"notes": ["With the coupling any gap is under 0.05 eV in this functional, so there are no band edges to tell of.", "The remaining notes are on the crystal's structure and ground state.", "Spin–orbit coupling takes the ground state's density of states at the Fermi level from 0.00 to 5.23 per eV per atom."]}, "run_times": {"this_property": ["r²SCAN single point, 2 runs (7 atoms): 7 s (48 k-points) and 10 s (392 k-points) on 4 vCPUs.", "r²SCAN single point with band energies, 3 runs (7 atoms, 5×5×5 k-mesh): from 6 s (bands at 4 k-points) to 13 s (bands at 80 k-points) on 4 vCPUs, summing to 29 s.", "r²SCAN+SOC single point with band energies (7 atoms, 5×5×5 k-mesh, with a search for the band edges over many further k-points): 13 s on 16 vCPUs (Intel Xeon).", "Together these used 6.5 vCPU-minutes."]}}